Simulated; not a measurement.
{"formula": "Cs2Nb4O11", "space_group": "Imma", "property": "spin–orbit splittings at the band edges", "method": {"name": "r²SCAN with spin–orbit coupling", "program": "dft", "known_error": "In our tests on 11 semiconductors with no atom heavier than tellurium, r²SCAN's split-off energies were typically 5% under the measured ones (in Carrier and Wei, arXiv:cond-mat/0403409), while its gaps are usually too narrow, and its spin splittings have had only one test against measurement (Sakano et al., arXiv:1205.3005)."}, "notes": ["The bands, and so the gap, were made self-consistent with spin–orbit coupling, with no atom moved.", "The crystal has an inversion, which with time reversal keeps every level twofold, so no band's spins are split.", "Coordinates of k are in the reciprocal axes of the conventional cell.", "The remaining notes are on the crystal's structure and ground state.", "In a wide-gap oxide of Ti, V, Nb, Ta, Mo or W, the gap in r²SCAN is typically 0 to 15% below the measured edge of absorption, by our tests."], "values": {"r²SCAN_gap_without_the_coupling_eV": 3.58, "r²SCAN_gap_with_the_coupling_eV": 3.57, "valence_top_at": "near k = (0.5, 0.17, 0)", "conduction_bottom_at": "Γ", "valence_spin_splitting_meV": 0, "valence_spin_splitting_coefficient_α_eV_Å": 0, "conduction_spin_splitting_meV": 0, "conduction_spin_splitting_coefficient_α_eV_Å": 0}, "measured": ["Measured on Cs2Nb4O11 (pyrochlore-like): band gap 3.7 eV."], "structure": {"cell": {"a": 7.456, "b": 29.029, "c": 10.566}, "sites": [["Cs", "8h", 0, 0.0576, 0.3756], ["Cs", "8h", 0, 0.1741, 0.6048], ["Nb", "4a", 0, 0, 0], ["Nb", "4e", 0, 0.25, 0.0199], ["Nb", "8g", 0.25, 0.1884, 0.25], ["Nb", "8g", 0.25, 0.5616, 0.25], ["Nb", "8h", 0, 0.1247, 0.9889], ["O", "8h", 0, 0.065, 0.6897], ["O", "8h", 0, 0.0655, 0.0623], ["O", "8h", 0, 0.197, 0.2999], ["O", "8h", 0, 0.198, 0.9221], ["O", "8i", 0.2024, 0.25, 0.126], ["O", "16j", 0.1861, 0.0163, 0.8762], ["O", "16j", 0.1858, 0.1131, 0.8738], ["O", "16j", 0.1889, 0.1497, 0.1174]], "relaxed_in": "r²SCAN", "starting_structure": "a calculated one from the Materials Cloud three-dimensional crystals database, as copied in the data set Massive Atomic Diversity"}, "ground_state": {"method": "r²SCAN", "program": "dft", "energy_above_hull_meV_per_atom": 0, "magnetic_order": "none"}, "notes_on_the_results": {"notes": ["Without the coupling, neither edge is a threefold level that lies clear of the other bands, so no split-off energy is given."]}, "run_times": {"this_property": ["r²SCAN+SOC single point with band energies (68 atoms, 9 k-points, with a search for the band edges over many further k-points): 68 s on 16 vCPUs (AMD EPYC)."]}}